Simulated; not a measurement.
{"formula": "RbK2YbV2O8", "space_group": "P-3m1", "property": "magnetic ordering temperature, exchange couplings and magnons", "method": {"name": "r²SCAN fit to collinear orders' energies, with a classical Monte Carlo", "program": "The DFT code and UppASD 6.0.2", "known_error": "Our tests had too few crystals with such spins to give its error."}, "notes": ["These values belong to the calculated collinear order, which may well not be the real one, and another order would have others.", "The couplings are from the energies of collinear orders, with the relaxed crystal held. 6 runs were made, in cells of up to 28 atoms. The k-meshes have 24 to 36 points.", "The Curie–Weiss temperature is much rougher than an ordering temperature, and can have the wrong sign where couplings compete.", "With the same couplings, quantum spins S would have mean-field and Curie–Weiss temperatures (S + 1)/S times as large as these classical ones.", "The remaining notes are on the crystal's structure and ground state.", "r²SCAN binds trivalent Yb too weakly, by about 0.6 eV for each Yb atom beyond its usual error, and divalent YbCl₂ by 0.4, in our tests against measurement. It also puts Yb's filled 4f levels too high, which narrows the gap of a compound of divalent Yb or closes it.", "Beside the open 4f shell of trivalent Ce, Eu or Yb, the gap in r²SCAN usually opens at the 4f levels, and was 4 to 8 times too narrow in our tests on five oxides.", "With spin–orbit coupling a gap in r²SCAN is usually too narrow, so it needn't be nearer the real one than the gap without.", "r²SCAN can choose the wrong magnetic order, or give one to a crystal that really has none."], "caution": "Some of these results are doubtful; see the notes after them.", "values": {"curie_temperature_K": null}, "structure": {"cell": {"a": 5.903, "c": 7.589}, "sites": [["Rb", "1a", 0, 0, 0], ["K", "2d", "1/3", "2/3", 0.3115], ["Yb", "1b", 0, 0, 0.5], ["V", "2d", "1/3", "2/3", 0.7517], ["O", "2d", "1/3", "2/3", 0.9689], ["O", "6i", 0.1746, 0.8254, 0.6713]], "relaxed_in": "r²SCAN", "starting_structure": "a calculated one from the Alexandria database"}, "ground_state": {"method": "r²SCAN", "program": "dft", "energy_above_hull_meV_per_atom": 0, "magnetic_order": "ferromagnetic", "kind_of_order_is_decided_in_this_method": false}, "notes_on_the_results": {"notes": ["Because of the f moments of Yb, none of the figures below is given as a value.", "They are fitted to E = −Σ J e·e over pairs of unit vectors, so a positive J favours parallel spins. There are 2 couplings, out to 7.6 Å, which take in those of longer bonds. The fit misses the energies by 0.00 meV per spin, where those energies span 0.15 meV per spin. The spins are Yb 1.0 μB, by the orders' net moments. Spin–orbit coupling is left out, and the functional describes the f moments of Yb badly, so what follows may be far from the truth.", "The chief couplings in meV, each with the first atom's number of such neighbours: Yb–Yb +0.04 (6 at 5.90 Å), 0.00 (2 at 7.59 Å).", "All of one atom's couplings add up to: Yb +0.22 meV.", "Cooled in UppASD, the model ends in another collinear order, under 0.01 meV per spin below this order. That gain is 3.0% of the cooled state's energy. In that state the Yb–Yb pairs at 7.59 Å that are parallel in this order have a mean cosine of −1.00.", "In a classical Monte Carlo (UppASD) the cooled state orders at 0.51 K, against 0.86 K in mean field. That state isn't the collinear order that was calculated. The Curie–Weiss temperature is +0.84 K for these classical spins.", "The remaining notes are on the crystal's structure and ground state.", "The magnetic order is undecided, since the lowest states are too close to rank with confidence."]}, "run_times": {"this_property": ["r²SCAN single point, 4 runs (28 atoms, 24 k-points, spin-polarised): 16 to 29 s each on 16 vCPUs (Intel Xeon), summing to 87 s.", "r²SCAN single point, 2 runs (28 atoms, 36 k-points, spin-polarised): 22 to 30 s each on 4 vCPUs (Intel Xeon).", "UppASD, classical Heisenberg Monte Carlo temperature scan with the model's ground state (1 spin and 4 couplings per cell, supercells of some thousands of spins): 26 s on 16 vCPUs (Intel Xeon).", "Together these used 34 vCPU-minutes."]}}